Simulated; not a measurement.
{"formula": "NdP3O9", "space_group": "C222_1", "property": "surface energy and band edges", "of": {"face": "(1 1 0)", "termination": "NdO, with 2 O at 0.31 Å beneath it as cut"}, "method": {"name": "r²SCAN on a slab, with HSE06 for the band edges that are marked so", "program": "our DFT code", "known_error": "In our tests on ten faces, ionisation energies were on average 0.4 eV off in HSE06 and 0.8 in r²SCAN, and up to 1.1 and 1.7 too low (MgO), and seven faces' affinities 0.3 and 0.4 eV off on average, and up to 0.9 and 1.2; the surface energy is untested."}, "notes": ["The band edges are the crystal's own, and leave out the face's states in the gap.", "The cut breaks 11.6 Nd–O (2.38 to 2.67 Å) bonds per nm², for the two new faces together.", "The band edges leave out the 4f levels of Nd, which may really lie in the gap and set the ionisation energy or the affinity.", "The slab is bare and stoichiometric. A learned potential (PET-OMat) chose its cut and starting positions, from which r²SCAN relaxed it, with its middle held. A reconstruction may have been missed.", "The remaining notes are on the crystal's structure and ground state.", "Nd is calculated as trivalent, with its 4f electrons held in the core, so their moment and levels are left out. Its PAW file is pslibrary's, regenerated with an added f projector that was set by agreement with VASP.", "The gap in r²SCAN is usually too narrow, but the 4f levels that are left out, above all Pr's and Tb's, can really lie inside a wide gap, and make the real one narrower still."], "caution": "Some of these results are doubtful; see the notes after them.", "values": {"surface_energy_J_per_m2": 0.64, "ionisation_energy_eV": 6.94, "electron_affinity_eV": 0.63, "ionisation_energy_hse06_eV": 7.77, "electron_affinity_hse06_eV": 0.28, "gap_at_face_eV": 5.31, "filled_surface_states_above_valence_top_eV": 0.58, "empty_surface_states_below_conduction_bottom_eV": 0.42, "tensile_surface_stress_averaged_over_directions_N_per_m": 0.4, "outer_atoms_move_out_from_slab_middle_A": {"O": 0.01, "Nd": -0.32}}, "structure": {"cell": {"a": 8.556, "b": 11.214, "c": 7.319}, "sites": [["Nd", "4a", 0.1235, 0, 0], ["P", "4a", 0.7485, 0, 0], ["P", "8c", 0.01, 0.3254, 0.4535], ["O", "4b", 0, 0.3763, 0.25], ["O", "8c", 0.0202, 0.1957, 0.0404], ["O", "8c", 0.1384, 0.3911, 0.9564], ["O", "8c", 0.1531, 0.02, 0.6677], ["O", "8c", 0.1546, 0.3732, 0.5374]], "relaxed_in": "r²SCAN", "starting_structure": "a measured one from the Crystallography Open Database", "slab": {"atoms": 78, "thickness_A": 20.4, "surface_cell": {"a": 7.05, "b": 7.32, "gamma": 90.0}}}, "ground_state": {"method": "r²SCAN", "program": "our DFT code", "energy_above_hull_meV_per_atom": 0, "magnetic_order_without_4f_moments": "none"}, "notes_on_the_results": {"notes": ["The lowest of the face's empty states lies only 1.05 eV under the vacuum level, and so may reach well outside the face.", "The gap is wider than any in our tests, so the band edges may be off by more than in those.", "The remaining notes are on the crystal's structure and ground state.", "Learned potentials relaxed some other structures of this formula and put them higher, and DFT didn't calculate them, so one may still be lower."]}, "run_times": {"this_property": ["The learned potential PET-OMat, first guess at the structure, which DFT may not use (26 atoms): 15 s on 4 vCPUs (Intel Xeon).", "The learned potential PET-OMat, screening and relaxations of candidate slabs, 4 runs: from 4.6 min (at most 128 atoms, 1 face) to 13 min (at most 128 atoms, 12 faces) on 16 vCPUs (Intel Xeon), summing to 28 min.", "Our DFT code, r²SCAN relaxation in a fixed cell, 7 runs (cell with vacuum): from 25 s (52 atoms, 9 k-points, 6 steps) to 8.8 min (156 atoms, 6 k-points, 17 steps) on 16 vCPUs, summing to 17 min.", "Our DFT code, r²SCAN single point, 13 runs: from 10 s (52 atoms, 24 k-points) to 8.3 min (156 atoms, 32 k-points, cell with vacuum) on 16 vCPUs, summing to 17 min.", "Our DFT code, r²SCAN single point, 5 runs: from 16 s (26 atoms, 36 k-points) to 39 s (52 atoms, 4 k-points, cell with vacuum) on 4 vCPUs (AMD EPYC), summing to 2.2 min.", "Our DFT code, r²SCAN single point with band energies, 3 runs (cell with vacuum): from 41 s (78 atoms, 9 k-points, bands at 16 k-points) to 4.0 min (156 atoms, 6 k-points, bands at 17 k-points) on 16 vCPUs (AMD EPYC), summing to 5.5 min.", "Our DFT code, r²SCAN single point with band energies (26 atoms, 3×3×3 k-mesh, bands at 1 k-point): 21 s on 4 vCPUs (Intel Xeon).", "Our DFT code, HSE06 single point with band energies (26 atoms, 3×3×3 k-mesh, bands at 3 k-points): 1.7 min on 16 vCPUs (AMD EPYC).", "Our DFT code, HSE06 single point, 3 runs (cell with vacuum): from 9.2 min (52 atoms, 4 k-points) to 40 min (104 atoms, 2 k-points) on 16 vCPUs (AMD EPYC), summing to 59 min.", "Together these used 35 vCPU-hours.", "These runs were for 4 cuts of its faces together."]}}